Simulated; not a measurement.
{"formula": "TiMnAl", "space_group": "Amm2", "property": "magnetic ground state among collinear orders", "method": {"name": "r²SCAN", "program": "dft", "known_error": "On metals of V to Ni other than oxides and halides in our tests, it told rightly whether a magnet has a net moment or is an antiferromagnet in 82 of 96, made strong magnets' net moments 14% too large on average, and gave moments to 13 of 22 that have no magnetic order. Its competing phases and elements may have used any of our builds. Put on one zero, their energies agreed within 0.13 meV per atom in nine of ten, but about one magnetic run in fifty ended in another state."}, "notes": ["The moments are spins alone, and a site's is that within a sphere whose radius is about 0.4 of its atom's shortest bond.", "A label such as Ti1 counts that element's sites, in the structure's order.", "The polarisation is averaged over about 0.1 eV.", "Moments that are too large can reverse the polarisation's sign, as they do in iron.", "In our tests r²SCAN made most magnetic metals' net moments too large, a few by over half. A weak moment can be several times too large, and even a large one may not be real.", "r²SCAN's large moments on Mn made several metals' volumes over 5% too large in our tests."], "caution": "Some of these results are doubtful; see the notes after them.", "values": {"magnetic_order": "ferrimagnetic", "kind_of_order_is_decided_in_this_method": false, "net_moment_μB_per_formula_unit": 0.64, "magnetisation_T": 0.16, "site_moments_μB": {"Ti1": -0.69, "Ti2": -0.75, "Mn1": 2.91, "Mn2": 3.05, "Mn3": [2.97, -2.84]}, "spin_polarisation_at_fermi_level_percent": 5, "list_of_orders": [{"order": "spins opposed in none of the Mn3–Mn3 pairs at 2.49 Å, none of the Mn1–Mn3 pairs at 2.49 Å, none at 2.61 Å, all of the Mn2–Ti1 pairs at 2.95 Å and all of the Mn3–Ti1 pairs at 2.95 Å (1.2 μB on Ti)", "energy_meV_per_magnetic_atom": 0}, {"order": "the ground state's order (spins opposed in all of the Mn3–Mn3 pairs at 2.49 Å, half of the Mn1–Mn3 pairs at 2.49 Å, half at 2.61 Å, all of the Mn2–Ti1 pairs at 2.95 Å and half of the Mn3–Ti1 pairs at 2.95 Å)", "energy_meV_per_magnetic_atom": 28}, {"order": "spins opposed in none of the Mn3–Mn3 pairs at 2.49 Å, all of the Mn1–Mn3 pairs at 2.49 Å, all at 2.61 Å, all of the Mn2–Ti1 pairs at 2.95 Å and all of the Mn3–Ti1 pairs at 2.95 Å", "energy_meV_per_magnetic_atom": 34}]}, "structure": {"cell": {"a": 8.218, "b": 5.045, "c": 8.785}, "sites": [["Ti", "4c", 0.1797, 0, 0], ["Ti", "4c", 0.3098, 0, 0.3364], ["Mn", "2a", 0, 0, 0.4971], ["Mn", "2b", 0.5, 0, 0.8383], ["Mn", "4d", 0, 0.2356, 0.2546], ["Al", "4c", 0.2435, 0, 0.6739], ["Al", "4e", 0.5, 0.244, 0.0824]], "relaxed_in": "r²SCAN", "starting_structure": "a calculated one from the Materials Project"}, "ground_state": {"method": "r²SCAN", "program": "dft", "energy_above_hull_meV_per_atom": 56}, "notes_on_the_results": {"notes": ["By their coarse meshes of k-points, the list's energies can be several meV off.", "The magnetic order is undecided, since the lowest states are too close to rank with confidence. One of them has a net moment of 1.9 μB per formula unit, and the values are for another. Spins are opposed in all of the Mn3–Mn3 pairs at 2.38 Å and in half of the Mn1–Mn3 pairs at 2.44 Å.", "This is the lowest state found from 27 collinear starts. The list's distances and energies, per Mn, are from rougher runs with fewer k-points, on the structure relaxed from parallel spins. With the two compared states relaxed and with the full k-points, this state lies 2.0 meV per Mn below the state that parallel spins led to. The order that is lowest in the list ends 2.0 meV per Mn above this one. Some spins of a parallel start turned over by themselves, so there is no relaxed parallel state to compare with. The list leaves out further states, from +39 up.", "In its magnetic order, a distortion strains the crystal by up to 1.0% and shifts atoms by up to 0.03 Å, which is averaged out in the structure that is given."]}}